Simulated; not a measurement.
{"material": "amorphous SiO₂/largely crystalline HfO₂ with an oxide layer of 75% Ho and 25% Nb", "family": "dipole layers between amorphous silica and largely crystalline hafnia", "design": {"dopant": "Nb", "codopant": "Ho", "share": 75}, "added_cations_1e14_per_cm2": {"Ho": 5.44, "Nb": 1.81}, "method": "Learned potentials made this structure. NEP89 quenched the two films, and PET-MAD relaxed them, and then, with every mass set to 25 u, melted the middle of the stack at 5000 K, held it at 3200 K for 4.5 ps, cooled it to 1400 K in 9 ps and then to 100 K, and relaxed it. r²SCAN in our DFT code at 500 eV (PAW, Γ point, dipole correction) then relaxed it for up to 12 steps, towards 0.12 eV/Å. Atoms tagged 0 stayed where the potentials put them, and those tagged 2 moved as one body. The undoped stacks' and crystalline oxides' values were calculated beforehand in our DFT code, with the same PAW files. A threshold shift is the vacuum step of a blank, which is the same stack with a layer of HfO₂, less this stack's. The learned potential is poor for open 4f shells, so it melted Y in place of Ho, and only the DFT relaxation tells the two apart. There Ho is trivalent, with its 4f electrons held in the core, so their levels are left out of the gap.", "check_against_measurements": "This method missed its check: for six elements, differences between mean shifts were 0.32 V off, where 0.25 was allowed and predicting no change gives 0.44. That supports a large change's direction, and not its size. The other quantities are unchecked. No measured shift was compared for Ho. No measured shift was compared for Nb.", "limits": "There is no silicon channel, gate metal or fixed charge, and the layer was put at the interface by hand. The potentials have no explicit long-range electrostatics. PET-MAD's energies favour large dipoles more than r²SCAN's do, so it probably exaggerates differences between layers. The slab's free faces can set its gap. The melt's height is fixed by an assumed volume for each oxide, which the added thickness mostly repeats.", "note": "This is one small glass. Its step scatters from glass to glass by 0.6 to 1.2 V, depending on the layer, so only the mean of many is a prediction. A state's shares are as our DFT code divides it among the atoms, and another division would give other shares.", "caution": "Some of these results are doubtful; see the notes after them.", "zero_of_the_shifts": "The blank only adds HfO₂ to HfO₂, which should shift nothing, yet its vacuum step lies 0.26 ± 0.05 V from that of the stack with no layer, for an unknown cause. So the zero of these shifts is unsure by about that much, and those from the blank were mostly more negative than the measured ones.", "threshold_shift_of_all_cells_V": {"mean": -0.393, "standard_error": 0.077, "cells": 127, "mean_from_the_stack_with_no_layer": -0.137}, "r2SCAN": {"vacuum_step_hafnia_less_silica_eV": -1.795, "slab_gap_eV": 3.662, "highest_filled_state_shares": {"Si": 0.03, "O": 0.96, "Hf": 0.0, "Ho": 0.01, "Nb": 0.0}, "lowest_empty_state_shares": {"Si": 0.0, "O": 0.32, "Hf": 0.04, "Ho": 0.04, "Nb": 0.6}, "threshold_shift_V": -0.046, "largest_force_left_eV_per_angstrom": 0.043, "dopants": {"Ho": {"effective_coordination_number": 5.11, "oxygen_bond_angstrom": 2.214, "share_of_its_oxygens_on_Si": 0.33, "share_of_its_oxygens_on_Hf": 0.52}, "Nb": {"effective_coordination_number": 4.72, "oxygen_bond_angstrom": 1.911, "share_of_its_oxygens_on_Si": 0.3, "share_of_its_oxygens_on_Hf": 0.3}}, "Si_O_Si_bridges": 42, "oxygens_on_one_Si": 12, "O_O_bonds": 0}, "structure_from_the_learned_potentials": {"cell_angstrom": [10.5, 10.5, 30.0], "elements": "Si O O O O Si Si O O O Si O Si O O Si Si O Si Si O O O O O O O Si O O Si O O O O O O O Si O Si Si O O Si O Si O O O O Si O O O O Si O O O Si O O Si O O Si O O Si Si Si O O O O Hf O O Hf Hf O O O O O Hf O O O O O Hf O O O Hf O O O O O O Hf O O Hf Hf Hf O O O O O Hf O O Hf Hf Hf O O Hf O O Hf O O O O Hf Hf O O Hf O Hf O Hf Hf O Hf Hf O Ho O O Ho O O Ho O Nb O O O O O O O O Nb O Ho Ho Ho", "tags": "1111101001001000110101010100110100111100100110101001001000011110010110111121112112111211121211222122111121221212211111122222212121221122221222221111111111111111111111", "positions_angstrom": [[9.031, 0.546, 17.083], [6.824, 9.124, 12.406], [4.302, 5.712, 12.892], [0.967, 9.177, 12.289], [0.748, 3.806, 12.53], [1.683, 9.349, 6.188], [9.228, 6.699, 9.925], [3.358, 4.165, 8.784], [4.925, 0.256, 5.945], [8.303, 7.748, 10.705], [9.61, 0.079, 6.372], [5.833, 0.377, 8.412], [4.116, 1.746, 11.636], [0.012, 7.313, 9.064], [5.95, 8.423, 5.616], [5.747, 9.278, 8.682], [8.351, 2.772, 10.163], [2.881, 2.063, 12.632], [7.364, 8.308, 6.46], [6.888, 3.034, 11.952], [2.105, 6.207, 8.031], [1.936, 6.738, 12.608], [8.967, 1.576, 6.194], [0.44, 1.253, 12.241], [4.511, 8.769, 7.737], [5.53, 8.905, 10.191], [7.072, 8.589, 8.043], [4.584, 9.181, 6.143], [7.714, 1.745, 11.278], [1.162, 2.063, 14.616], [1.116, 0.447, 8.493], [5.29, 2.794, 12.007], [8.209, 4.13, 6.884], [3.106, 8.949, 5.465], [9.229, 8.069, 13.176], [5.553, 4.693, 15.008], [7.333, 3.988, 10.65], [4.703, 0.252, 11.917], [8.014, 2.541, 7.116], [8.266, 6.064, 8.785], [8.358, 8.763, 11.958], [0.682, 6.831, 7.66], [0.907, 7.991, 6.581], [7.644, 10.22, 16.931], [5.33, 9.275, 11.741], [1.533, 2.036, 8.478], [0.292, 10.37, 11.445], [8.243, 2.182, 8.688], [1.479, 4.831, 10.219], [2.145, 10.183, 7.5], [6.48, 2.259, 6.708], [1.329, 2.352, 13.024], [10.131, 0.107, 7.93], [10.202, 5.732, 7.004], [7.552, 3.44, 13.33], [7.892, 6.78, 6.291], [8.597, 5.654, 7.235], [3.987, 2.076, 7.518], [8.492, 9.428, 6.053], [9.787, 5.719, 11.118], [3.486, 6.785, 12.008], [3.498, 6.426, 10.404], [9.897, 3.208, 10.352], [5.31, 1.259, 7.149], [0.48, 10.253, 5.494], [3.598, 1.903, 10.11], [3.064, 2.584, 8.716], [1.073, 10.443, 10.026], [4.218, 8.213, 12.269], [2.675, 5.5, 9.351], [4.129, 5.245, 14.444], [0.226, 4.383, 11.096], [0.131, 0.2, 20.862], [7.442, 4.67, 17.067], [1.942, 9.349, 22.721], [7.188, 8.01, 20.193], [7.197, 8.772, 18.167], [3.124, 9.334, 16.895], [8.94, 9.349, 22.72], [3.554, 9.47, 18.896], [1.908, 6.904, 20.407], [3.692, 9.023, 24.534], [3.635, 8.043, 20.455], [3.95, 3.944, 17.232], [0.251, 5.502, 20.844], [1.938, 1.376, 22.52], [0.201, 4.213, 19.199], [8.951, 3.119, 18.979], [3.696, 5.544, 20.903], [5.441, 4.098, 22.72], [7.154, 0.294, 20.796], [8.942, 4.101, 22.723], [5.401, 6.972, 20.4], [1.737, 8.159, 18.669], [3.691, 1.33, 24.474], [0.19, 6.582, 24.485], [3.693, 10.462, 23.003], [10.423, 10.151, 16.871], [7.191, 6.581, 24.479], [1.942, 4.101, 22.718], [8.973, 5.617, 19.006], [4.932, 0.549, 18.519], [3.75, 0.196, 20.812], [5.506, 1.483, 20.424], [0.194, 3.771, 24.533], [5.245, 8.193, 18.513], [5.441, 7.877, 24.11], [0.19, 10.464, 23.004], [7.285, 4.243, 19.248], [7.19, 3.771, 24.535], [0.223, 2.719, 20.675], [0.19, 9.025, 24.533], [8.939, 1.377, 22.523], [1.872, 0.241, 18.94], [3.646, 4.258, 19.282], [3.72, 2.735, 20.59], [1.912, 3.049, 18.808], [8.892, 1.656, 20.453], [8.937, 6.981, 20.454], [8.94, 7.877, 24.111], [8.942, 6.628, 22.526], [3.692, 6.581, 24.482], [5.44, 2.626, 24.11], [5.439, 1.376, 22.524], [0.191, 1.331, 24.476], [1.947, 1.625, 20.417], [7.189, 9.022, 24.534], [3.879, 6.54, 15.516], [5.439, 6.624, 22.526], [0.163, 8.07, 20.647], [8.941, 2.626, 24.109], [1.94, 7.878, 24.114], [7.161, 2.81, 20.717], [7.199, 5.543, 20.876], [0.192, 5.216, 23.011], [5.442, 9.348, 22.718], [3.692, 5.215, 23.009], [7.192, 1.33, 24.481], [0.192, 9.531, 19.152], [7.192, 5.213, 23.008], [1.94, 6.628, 22.529], [1.941, 2.626, 24.106], [7.192, 10.464, 23.007], [3.691, 3.772, 24.534], [9.172, 6.256, 16.888], [2.082, 5.579, 18.883], [0.217, 6.848, 15.279], [1.708, 0.144, 15.727], [2.807, 4.374, 14.625], [1.722, 8.762, 14.696], [1.824, 3.519, 16.242], [9.181, 8.152, 18.518], [4.681, 2.05, 17.233], [9.168, 0.504, 18.768], [5.615, 2.936, 18.807], [2.998, 1.621, 16.596], [7.26, 7.401, 16.782], [5.42, 5.516, 18.973], [0.182, 4.649, 17.162], [9.212, 10.02, 11.392], [5.801, 1.819, 15.878], [0.629, 7.752, 13.549], [8.984, 1.905, 16.277], [2.165, 7.448, 16.471], [5.622, 5.982, 16.792], [7.4, 3.182, 15.385]]}, "structure_after_r2SCAN": {"cell_angstrom": [10.5, 10.5, 30.0], "elements": "Si O O O O Si Si O O O Si O Si O O Si Si O Si Si O O O O O O O Si O O Si O O O O O O O Si O Si Si O O Si O Si O O O O Si O O O O Si O O O Si O O Si O O Si O O Si Si Si O O O O Hf O O Hf Hf O O O O O Hf O O O O O Hf O O O Hf O O O O O O Hf O O Hf Hf Hf O O O O O Hf O O Hf Hf Hf O O Hf O O Hf O O O O Hf Hf O O Hf O Hf O Hf Hf O Hf Hf O Ho O O Ho O O Ho O Nb O O O O O O O O Nb O Ho Ho Ho", "tags": "1111101001001000110101010100110100111100100110101001001000011110010110111121112112111211121211222122111121221212211111122222212121221122221222221111111111111111111111", "positions_angstrom": [[9.104, 0.831, 16.932], [6.827, 9.169, 12.408], [4.318, 5.799, 12.849], [0.976, 9.3, 12.302], [0.726, 3.892, 12.519], [1.683, 9.349, 6.188], [9.211, 6.74, 9.912], [3.358, 4.165, 8.784], [4.925, 0.256, 5.945], [8.306, 7.818, 10.675], [9.61, 0.079, 6.372], [5.833, 0.377, 8.412], [4.113, 1.794, 11.633], [0.012, 7.313, 9.064], [5.95, 8.423, 5.616], [5.747, 9.278, 8.682], [8.323, 2.825, 10.141], [2.862, 2.108, 12.614], [7.364, 8.308, 6.46], [6.85, 3.16, 11.898], [2.105, 6.207, 8.031], [1.944, 6.831, 12.566], [8.967, 1.576, 6.194], [0.407, 1.351, 12.228], [4.511, 8.769, 7.737], [5.537, 8.945, 10.2], [7.072, 8.589, 8.043], [4.584, 9.181, 6.143], [7.707, 1.849, 11.309], [1.173, 2.197, 14.596], [1.116, 0.447, 8.493], [5.263, 2.87, 11.99], [8.209, 4.13, 6.884], [3.106, 8.949, 5.465], [9.244, 8.141, 13.149], [5.591, 4.896, 14.966], [7.27, 4.038, 10.543], [4.72, 0.314, 11.942], [8.014, 2.541, 7.116], [8.266, 6.064, 8.785], [8.36, 8.822, 11.938], [0.682, 6.831, 7.66], [0.907, 7.991, 6.581], [7.747, 10.467, 16.737], [5.335, 9.334, 11.742], [1.533, 2.036, 8.478], [0.271, 10.461, 11.442], [8.243, 2.182, 8.688], [1.466, 4.857, 10.212], [2.145, 10.183, 7.5], [6.48, 2.259, 6.708], [1.315, 2.443, 13.001], [10.131, 0.107, 7.93], [10.202, 5.732, 7.004], [7.524, 3.685, 13.228], [7.892, 6.78, 6.291], [8.597, 5.654, 7.235], [3.987, 2.076, 7.518], [8.492, 9.428, 6.053], [9.766, 5.781, 11.125], [3.485, 6.857, 11.968], [3.497, 6.455, 10.38], [9.861, 3.285, 10.334], [5.31, 1.259, 7.149], [0.48, 10.253, 5.494], [3.597, 1.906, 10.108], [3.064, 2.584, 8.716], [1.064, 10.476, 10.033], [4.2, 8.29, 12.25], [2.675, 5.5, 9.351], [4.139, 5.383, 14.411], [0.198, 4.446, 11.082], [0.182, 0.523, 20.716], [7.497, 4.96, 16.943], [1.997, 9.696, 22.58], [7.242, 8.326, 20.044], [7.259, 9.058, 18.004], [3.198, 9.502, 16.776], [8.995, 9.696, 22.578], [3.62, 9.745, 18.747], [1.96, 7.215, 20.26], [3.747, 9.37, 24.392], [3.689, 8.355, 20.318], [3.984, 4.153, 17.117], [0.328, 5.825, 20.692], [1.993, 1.724, 22.378], [0.228, 4.506, 19.074], [8.994, 3.41, 18.849], [3.75, 5.857, 20.755], [5.496, 4.444, 22.578], [7.212, 0.61, 20.666], [8.997, 4.448, 22.582], [5.456, 7.274, 20.245], [1.766, 8.459, 18.551], [3.746, 1.677, 24.333], [0.245, 6.929, 24.343], [3.748, 10.809, 22.862], [10.515, 10.46, 16.75], [7.246, 6.928, 24.338], [1.997, 4.448, 22.577], [9.021, 5.904, 18.885], [5.021, 0.798, 18.39], [3.804, 0.522, 20.682], [5.562, 1.784, 20.283], [0.249, 4.118, 24.392], [5.306, 8.45, 18.376], [5.496, 8.224, 23.968], [0.245, 10.811, 22.863], [7.326, 4.535, 19.122], [7.245, 4.118, 24.394], [0.273, 3.029, 20.546], [0.245, 9.372, 24.392], [8.994, 1.724, 22.382], [1.937, 0.528, 18.809], [3.688, 4.562, 19.13], [3.779, 3.046, 20.43], [1.946, 3.35, 18.676], [8.944, 1.96, 20.31], [8.988, 7.305, 20.307], [8.995, 8.224, 23.969], [8.997, 6.975, 22.384], [3.748, 6.928, 24.34], [5.496, 2.972, 23.968], [5.494, 1.723, 22.382], [0.246, 1.678, 24.335], [2.002, 1.926, 20.27], [7.244, 9.369, 24.393], [3.875, 6.695, 15.453], [5.494, 6.971, 22.385], [0.207, 8.392, 20.522], [8.996, 2.973, 23.968], [1.995, 8.225, 23.972], [7.213, 3.129, 20.599], [7.238, 5.871, 20.732], [0.246, 5.563, 22.869], [5.497, 9.694, 22.576], [3.747, 5.562, 22.867], [7.247, 1.677, 24.339], [0.243, 9.837, 19.017], [7.247, 5.56, 22.866], [1.995, 6.975, 22.387], [1.996, 2.973, 23.964], [7.247, 10.811, 22.865], [3.746, 4.119, 24.392], [9.196, 6.497, 16.78], [2.187, 5.924, 18.688], [0.258, 7.024, 15.26], [1.821, 0.287, 15.605], [2.838, 4.484, 14.581], [1.761, 8.874, 14.663], [1.834, 3.657, 16.187], [9.234, 8.433, 18.374], [4.76, 2.3, 17.096], [9.2, 0.788, 18.622], [5.707, 3.195, 18.656], [3.083, 1.798, 16.492], [7.308, 7.662, 16.657], [5.471, 5.79, 18.82], [0.244, 4.907, 17.059], [9.196, 10.099, 11.384], [5.902, 2.073, 15.758], [0.652, 7.862, 13.515], [9.038, 2.211, 16.169], [2.184, 7.596, 16.439], [5.684, 6.265, 16.668], [7.454, 3.462, 15.279]]}, "notes_on_the_results": {"known_limit": "Where our DFT code holds a lanthanide's 4f shell in the core, it uses pslibrary's PAW files with an added f projector. That projector was set by agreement with VASP, so a repeat in VASP isn't wholly independent. "}, "run_times": ["melt and quench of 2 cells with the learned potential PET-MAD, 64 runs (166 atoms): 2,017 to 4,886 s each on 4 vCPUs (AMD EPYC, Intel Xeon).", "r²SCAN relaxation in our DFT code, 128 runs (166 atoms): 128 to 1,450 s each on 16 vCPUs (AMD EPYC, Intel Xeon).", "HSE06 single point in our DFT code, 4 runs (166 atoms): 413 to 630 s each on 16 vCPUs (AMD EPYC)."]}